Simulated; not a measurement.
{"property": "binding of a point defect to a dislocation", "host": "SiC", "host_structure": "zinc-blende", "dislocation": "30° Shockley partial", "burgers_vector": "1/6⟨112⟩, 1.78 Å long", "line": "⟨110⟩", "glide_plane": "{111}", "core": "Si core", "form": "glide set, with its core atoms paired along the line", "defect": "C vacancy", "series": ["Substitutes for C, and its vacancy, at the 30° Shockley partial (Si core) in 3C-SiC, by defect", "C vacancy at the dislocations of 3C-SiC, by dislocation"], "definition": "The defect's energy in the perfect crystal less that at its best place found at the core, each over the same cell without it, so that a positive value means attraction. The defect is defined by the atoms added and removed, and may take any shape. The main value has the Fermi level at the middle of each method's own gap, and on each side the charge that HSE06 makes stable there, among those found. The cores' own bands keep their filling.", "cell": "A periodic cell of 576 atoms, 12.3 Å long along the line, has two straight dislocations of opposite sign, joined by a ribbon of intrinsic stacking fault. Each lies 15 Å from the nearest other, and the cell was strained to cancel its mean stress, except along the line. The two cores are chemically unlike. One dislocation takes the defect.", "method": "Plane-wave PAW DFT in our DFT code, at 0 K, with no vibrations or spin–orbit coupling. Every run has a cutoff of 330 eV (the middle of its fade, and below the program's default for many elements) and Gaussian smearing of 0.01 eV. r²SCAN relaxed the structures, at its own lattice. The values in HSE06 and a dielectric-dependent r²SCAN hybrid (15.3% exact exchange, which is 1/ε∞ in r²SCAN) are single points on those. Each supercell's energy follows our DFT code's search for lower electronic states, magnetic ones included. The reference is a perfect supercell of 576 atoms with the same length along the line. Forces are under 0.02 eV/Å, at the k-point (¼, ¼, ¼). Charged cells have Kumagai and Oba's correction, with r²SCAN's static permittivity (a mean of 9.8), and the two cells are aligned by the potential at the atoms farthest from the cores. A charge counts only where our own test finds its carriers bound to the defect, and not spread through the cell or along a core. A carrier that only a hybrid's own relaxation would trap is missed.", "search": "At the core the learned potential PET-MAD made 66 relaxations, from unlike sites and from random leaps. At each charge of the main search another learned potential relaxed 46 starts. In 100 more in all, a neighbour had filled the vacancy. DFT relaxed 17 structures: the lowest of those and some sites picked for their strain or bonding, and at other charges its own lowest and some with a bond opened. The perfect crystal was searched likewise, with 6 in DFT.", "known_errors": "This kind of calculation missed its small check against measurements. In Si, r²SCAN binds neutral O 44% and neutral B 90% more strongly than measured, and neutral Au 53% more weakly, though measurements average over sites. A weaker check of sites, mostly against images of nitride alloys, passed with 9 of 10: in eight cases in GaN, AlN and diamond (four from one experiment) r²SCAN puts the solute on the observed side of the core, as its size alone would, and in GaN it picks the dislocation that gathers more Al, but not the one that gathers more Mg. Binding energies in other hosts, and the charge levels, are unchecked. In 15 repeats, a cell with 1.8 times the atoms changed r²SCAN's binding by 0.025 eV (3%) on average, and by up to 0.08 eV (20%) for a charged dopant in GaAs. In 5, a longer line changed it by 0.016 eV (1%) on average. In 29 random cases, two searches from different seeds, one twice as wide and neither with exchanges of atoms, gave main values within 0.05 eV in 25. For a vacancy and an interstitial in SiC they differed by 0.6 and 0.7 eV (19 and 66%). In 6 cases the energy at some charge differed by over 0.1 eV, so the other charges and the levels are less sure. On 67 bindings in 14 semiconductors, r²SCAN in VASP differed by 0.024 eV (2%) on average, and at most by 0.18 eV (43%), for Cu in InP. That leaves out five in which VASP ended in another spin state, and those in which it gave no value. In 58 tests of r²SCAN, PBEsol and RPBE on small cells, these settings gave forces within 0.5% of those at 600 eV with the default cores.", "charge": {"at_the_core": 1, "in_the_perfect_crystal": 2}, "binding_energy_eV": {"r²SCAN": 1.23, "HSE06": 1.03, "dielectric-dependent r²SCAN hybrid": 1.17}, "agreement": "All find attraction. They span 0.20 eV, or 17% of their mean size.", "by_charge": {"+2": {"r²SCAN at the core": "3 Si at 1.65–2.08 Å from the defect's middle, 0.0 μB", "r²SCAN in the perfect crystal": "4 Si at 2.01–2.02 Å from the defect's middle, 0.0 μB", "binding_eV": {"r²SCAN": 1.0, "HSE06": 0.95}}, "+1": {"r²SCAN at the core": "4 Si at 1.64–2.03 Å from the defect's middle, 1.0 μB", "r²SCAN in the perfect crystal": "4 Si at 1.93–1.94 Å from the defect's middle, 1.0 μB", "binding_eV": {"r²SCAN": 1.68, "HSE06": 1.67}}, "0": {"r²SCAN at the core": "4 Si at 1.68–1.91 Å from the defect's middle, 0.0 μB", "r²SCAN in the perfect crystal": "4 Si at 1.84–1.86 Å from the defect's middle, 0.0 μB", "binding_eV": {"r²SCAN": 2.32, "HSE06": 2.32}}, "−1": {"r²SCAN at the core": "not calculated", "r²SCAN in the perfect crystal": "leaves electrons in a band"}, "−2": {"r²SCAN at the core": "leaves electrons in a band", "r²SCAN in the perfect crystal": "4 Si at 1.28–1.88 Å from the defect's middle, 0.0 μB, and metastable, as freeing carriers to a band gains 1.27 eV"}}, "charge_levels": {"about": "Transitions between the charges that count, in eV above the perfect crystal's valence edge, so with no shallow, hydrogen-like ones. HSE06 has only the charges that r²SCAN makes stable in or near its gap, at the core or in the crystal. The core's are given only within the window in which the clean core stays neutral, as judged by the clean array's bands and by opening a bond to trap two carriers.", "r²SCAN": {"crystal's_gap": 1.72, "in_the_perfect_crystal": {"+2/+1": 1.31, "+1/0": 1.53}, "window": [0.49, 1.72], "at_the_core": {"+2/+1": 0.62, "+1/0": 0.88}, "binding_eV_with_the_Fermi_level_at_the_window's_ends": [1.0, 2.32]}, "HSE06": {"crystal's_gap": 2.23, "in_the_perfect_crystal": {"+2/+1": 1.75, "+1/0": 1.82}, "window": [0.77, 2.23], "at_the_core": {"+2/+1": 1.03, "+1/0": 1.18}, "binding_eV_with_the_Fermi_level_at_the_window's_ends": [0.95, 2.32]}}, "by_place": {"about": "r²SCAN's binding at each unlike place that it relaxed, with the charge 0 there and in the perfect crystal.", "columns": ["x from the core's middle (Å)", "y", "the clean site's volume (% over the crystal's)", "nearest atoms", "binding (eV)"], "rows": [[-1.6, -0.2, -1.8, "4 Si at 1.68–1.91 Å from the defect's middle", 2.32], [-1.4, -0.2, 5.5, "4 Si at 1.52–1.95 Å from the defect's middle", 2.31], [1.8, -0.2, -0.2, "4 Si at 1.69–1.91 Å from the defect's middle", 2.29], [1.6, -0.2, 6.8, "4 Si at 1.81–1.99 Å from the defect's middle", 1.63], [-1.5, -0.2, 5.5, "4 Si at 1.81–1.97 Å from the defect's middle", 1.56], [-0.3, -2.7, 6.6, "3 Si at 1.55–2.08 Å from the defect's middle, with 2 μB, for 0 in the crystal", 1.07], [6.8, -7.8, 0.2, "4 Si at 1.84–1.87 Å from the defect's middle", 0.1, "between the dislocations"]]}, "structures_in_r²SCAN": {"about": "Of the main states. Atoms are given in Å from the middle of the defect, with z along the line, and at the core y normal to {111}. The crystal's nearest neighbours are 1.89 Å apart.", "clean_core": {"period_ang": 6.16, "in_6.16_ang_of_line": {"rings_of_3_4_5_or_7_atoms": {"5": 3}, "atoms_without_their_four_usual_neighbours": {"Si bonded to 3 C and 1 Si": 2}}, "shortest_and_longest_bonds_ang": {"Si–C": [1.84, 2.0], "Si–Si": [2.37, 2.37]}, "least_and_greatest_bond_angle_deg": [91, 124]}, "at_the_core": {"ang_from_the_core's_middle": 1.6, "side": "level with its middle", "clean_site's_Voronoi_volume_percent_over_the_crystal's": -1.8, "clean_site's_neighbours": {"Si": 4}, "electron's_potential_energy_at_the_clean_site_over_the_far_atoms'_eV": -0.01, "nearest_atoms": "4 Si at 1.64–2.03 Å from the defect's middle", "ang_off_its_site": 0.0, "host_atoms_that_moved_over_0.3_bonds": 0, "moment_added_to_the_cell_muB": 1.0, "charge_correction_eV": 0.09, "atoms": ["Si 1.42 0.82 -0.09", "Si -0.68 0.77 -1.58", "Si -0.83 0.57 1.65", "Si 0.26 -1.96 0.46", "C -2.45 0.03 -1.40", "C 1.20 -2.39 -1.09", "C -1.52 -2.52 0.31", "C -0.90 2.47 1.41", "Si 1.62 0.81 2.43", "C -2.57 -0.02 1.64", "C 0.13 0.05 -3.09", "C 1.65 2.67 -0.25", "C 0.11 0.00 3.17", "C 3.13 0.04 -0.57", "C -0.91 2.61 -1.67", "Si -2.42 -1.87 -1.29", "Si 0.27 -1.82 -2.76"]}, "in_the_perfect_crystal": {"nearest_atoms": "4 Si at 2.01–2.02 Å from the defect's middle", "ang_off_its_site": 0.0, "host_atoms_that_moved_over_0.3_bonds": 0, "moment_added_to_the_cell_muB": 0.0, "charge_correction_eV": 0.38, "atoms": ["Si -0.95 0.67 -1.64", "Si -0.95 0.67 1.64", "Si 0.00 -2.02 0.00", "Si 1.90 0.67 0.00", "C 2.65 -0.01 -1.54", "C 0.89 -2.50 1.54", "C 0.89 -2.50 -1.54", "C 2.65 -0.01 1.54", "C -0.88 2.51 -1.53", "C -2.66 -0.01 -1.53", "C -0.88 2.51 1.53", "C -2.66 -0.01 1.53", "C 1.76 2.51 0.00", "C -1.78 -2.50 0.00", "C 0.01 -0.01 -3.07", "C 0.01 -0.01 3.07"]}}, "run_times": ["r²SCAN relaxation of the host alone in the dipole's cell, with a search for lower electronic states, in our DFT code (576 atoms): 290 s on 16 vCPUs (AMD EPYC).", "a search of a defect's sites and shapes, with the learned potential PET-MAD, 2 runs (576 atoms): 171 to 378 s each on 16 vCPUs (AMD EPYC, Intel Xeon).", "r²SCAN relaxation of the defect in the dipole's cell, with a search for lower electronic states, in our DFT code, 16 runs (575 atoms): 19 to 128 s each on one H100.", "r²SCAN relaxation of the defect in the dipole's cell, with a search for lower electronic states, in our DFT code (575 atoms): 1,173 s on 16 vCPUs (Intel Xeon).", "relaxations with a learned potential, and not DFT, 17 runs (575 atoms): 3 to 14 s each on one shared H100.", "HSE06 single point of the defect in the dipole's cell, with a search for lower electronic states, in our DFT code, 3 runs (575 atoms): 30 to 31 s each on one H100.", "HSE06 single point of the host alone in the dipole's cell, with a search for lower electronic states, in our DFT code (576 atoms): 27 s on one H200.", "r²SCAN relaxation of carriers that the clean core traps, in the dipole's cell, with a search for lower electronic states, in our DFT code, 2 runs (576 atoms): 298 to 303 s each on 16 vCPUs (AMD EPYC).", "HSE06 single point of carriers that the clean core traps, in the dipole's cell, with a search for lower electronic states, in our DFT code (576 atoms): 28 s on one H200.", "dielectric-dependent r²SCAN hybrid single point of the defect in the dipole's cell, with a search for lower electronic states, in our DFT code (575 atoms): 60 s on one H100.", "dielectric-dependent r²SCAN hybrid single point of the host alone in the dipole's cell, with a search for lower electronic states, in our DFT code (576 atoms): 38 s on one H200.", "r²SCAN relaxation of the host alone in the perfect supercell, with a search for lower electronic states, in our DFT code (576 atoms): 245 s on 16 vCPUs (AMD EPYC).", "r²SCAN relaxation of the defect in the perfect supercell, with a search for lower electronic states, in our DFT code, 3 runs (575 atoms): 363 to 1,487 s each on 16 vCPUs (AMD EPYC).", "r²SCAN relaxation of the defect in the perfect supercell, with a search for lower electronic states, in our DFT code, 3 runs (575 atoms): 25 to 50 s each on one H100.", "HSE06 single point of the defect in the perfect supercell, with a search for lower electronic states, in our DFT code, 3 runs (575 atoms): 28 to 29 s each on one H100.", "HSE06 single point of the host alone in the perfect supercell, with a search for lower electronic states, in our DFT code (576 atoms): 29 s on one H200.", "dielectric-dependent r²SCAN hybrid single point of the defect in the perfect supercell, with a search for lower electronic states, in our DFT code (575 atoms): 38 s on one H100.", "dielectric-dependent r²SCAN hybrid single point of the host alone in the perfect supercell, with a search for lower electronic states, in our DFT code (576 atoms): 36 s on one H200."]}